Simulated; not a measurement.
{"formula": "Sr2AlNbO6", "space_group": "Fm-3m", "property": "phonon spectrum", "method": {"name": "harmonic phonons by finite displacements in r²SCAN", "program": "The DFT code for the forces and phonopy 4.13 for the interpolation, with our own scripts for the force constants and sums", "known_error": "In our tests of r²SCAN on insulators without moments, the highest optical frequency at Γ, without any longitudinal shift, was typically 1.3% from the measured one (91 crystals) and the entropy at 298 K 1.2% (62), with nine in ten within about 6 and 4%, but one soft polar mode was 30% too low."}, "notes": ["The force constants are from frozen waves at 6 distinct wavevectors, on a superlattice that is at least 15 Å across.", "The LO–TO splitting is from Born charges and ε∞ found by perturbation theory with r²SCAN.", "The sums over the modes are given whether or not the crystal survives to each temperature, and leave out anharmonicity and thermal expansion.", "An instability between the calculated wavevectors could be missed, as could a weak one to a uniform strain.", "The Debye temperature is that of a Debye spectrum with the same mean frequency, and can lie far from the usual one, which rests on the sound waves.", "The dispersion's lines are in the reciprocal axes of the conventional cell, and run from Γ up to the wave that doubles the primitive cell. A point with * is interpolated, which is least sure for the lowest branches, and can make a real mode imaginary. At ζ = 0 the longitudinal modes have their shift for that direction.", "The remaining notes are on the crystal's structure and ground state.", "In a wide-gap oxide of Ti, V, Nb, Ta, Mo or W, the gap in r²SCAN is typically 0 to 15% below the measured edge of absorption, by our tests."], "values": {"has_imaginary_modes": false, "highest_frequency_cm-1": 849, "optical_frequencies_at_gamma_cm-1": [44, 44, 44, 142, 142, 142, 151, 151, 151, 286, 286, 286, 306, 306, 306, 439, 439, 439, 463, 463, 463, 551, 551, 636, 636, 636, 849], "frequencies_at_zone_boundary_cm-1": {"X": [92, 107, 107, 113, 115, 115, 175, 175, 181, 207, 275, 275, 315, 321, 332, 332, 340, 340, 350, 350, 479, 479, 491, 514, 565, 627, 627, 646, 764, 814], "L": [101, 101, 112, 123, 123, 141, 169, 169, 201, 201, 203, 222, 253, 310, 310, 351, 384, 384, 406, 406, 439, 439, 486, 518, 518, 547, 650, 650, 808, 833]}, "dispersion_cm-1": {"(ζ, 0, 0)": {"ζ = 0": [0, 0, 0, 44, 44, 44, 142, 142, 142, 151, 151, 184, 286, 286, 286, 306, 306, 413, 439, 439, 463, 463, 463, 537, 551, 551, 636, 636, 783, 849], "ζ = 1/2": [72, 83, 83, 128, 129, 129, 136, 164, 164, 180, 180, 223, 303, 303, 305, 321, 321, 350, 411, 411, 473, 473, 477, 502, 558, 608, 631, 631, 777, 838], "ζ = 1": [92, 107, 107, 113, 115, 115, 175, 175, 181, 207, 275, 275, 315, 321, 332, 332, 340, 340, 350, 350, 479, 479, 491, 514, 565, 627, 627, 646, 764, 814]}, "(ζ, ζ, 0)": {"ζ = 0": [0, 0, 0, 44, 44, 44, 142, 142, 142, 151, 151, 184, 286, 286, 286, 306, 306, 413, 439, 439, 463, 463, 463, 537, 551, 551, 636, 636, 783, 849], "ζ = 1/2": [95, 99, 117, 121, 129, 147, 174, 180, 181, 199, 205, 230, 255, 321, 325, 327, 341, 380, 409, 430, 434, 436, 505, 513, 517, 594, 632, 650, 796, 829], "ζ = 1": [92, 107, 107, 113, 115, 115, 175, 175, 181, 207, 275, 275, 315, 321, 332, 332, 340, 340, 350, 350, 479, 479, 491, 514, 565, 627, 627, 646, 764, 814]}, "(ζ, ζ, ζ)": {"ζ = 0": [0, 0, 0, 44, 44, 44, 142, 142, 142, 151, 151, 184, 286, 286, 286, 306, 306, 413, 439, 439, 463, 463, 463, 537, 551, 551, 636, 636, 783, 849], "ζ = 1/4*": [69, 69, 124, 125, 128, 128, 130, 138, 138, 172, 172, 192, 268, 303, 303, 336, 336, 391, 421, 421, 456, 456, 475, 541, 544, 544, 637, 637, 791, 843], "ζ = 1/2": [101, 101, 112, 123, 123, 141, 169, 169, 201, 201, 203, 222, 253, 310, 310, 351, 384, 384, 406, 406, 439, 439, 486, 518, 518, 547, 650, 650, 808, 833]}}, "density_of_states": {"bin_width_cm-1": 50, "percent_of_modes": [0, 4, 17, 10, 8, 5, 10, 8, 7, 6, 8, 3, 8, 0, 0, 3, 4]}, "mean_frequency_cm-1": 351, "mean_frequency_by_element_cm-1": {"Sr": 132, "Al": 406, "Nb": 273, "O": 428}, "debye_temperature_of_the_mean_frequency_K": 674, "widest_gap_cm-1": 114, "branch_groups": [{"branches": 28, "range_cm-1": [0, 650], "kinetic_energy_percent": {"O": 58, "Sr": 21, "Al": 11, "Nb": 11}}, {"branches": 2, "range_cm-1": [764, 849], "kinetic_energy_percent": {"O": 94}}], "zero_point_energy_meV_per_atom": 65.3, "vibrational_free_energy_meV_per_atom": {"50 K": 65, "100 K": 64, "200 K": 54, "298 K": 38, "600 K": -50, "1000 K": -222}, "vibrational_entropy_J_per_K_mol_atoms": {"50 K": 1.1, "100 K": 4.8, "200 K": 13.0, "298 K": 19.9, "600 K": 34.9, "1000 K": 47.1}, "isochoric_heat_capacity_J_per_K_mol_atoms": {"50 K": 3.0, "100 K": 8.2, "200 K": 15.4, "298 K": 19.2, "600 K": 23.1, "1000 K": 24.3}, "isochoric_specific_heat_at_298_K_J_per_g_K": 0.492, "mean_on_site_force_constant_N_per_m": {"Sr": 107, "Al": 283, "Nb": 528, "O": 210}, "rms_displacement_along_one_axis_at_298_K_Å": {"Sr": 0.078, "Al": 0.057, "Nb": 0.052, "O": 0.083}, "rms_displacement_along_one_axis_at_0_K_Å": {"Sr": 0.04, "Al": 0.042, "Nb": 0.03, "O": 0.057}}, "structure": {"cell": {"a": 7.787}, "sites": [["Sr", "8c", 0.25, 0.25, 0.25], ["Al", "4a", 0, 0, 0], ["Nb", "4b", 0.5, 0.5, 0.5], ["O", "24e", 0.2455, 0, 0]], "relaxed_in": "r²SCAN", "starting_structure": "a calculated one from the Alexandria database"}, "ground_state": {"method": "r²SCAN", "program": "dft", "energy_above_hull_meV_per_atom": 0, "magnetic_order": "none"}, "notes_on_the_results": {"notes": ["The optical frequencies at Γ are without the shift of the longitudinal modes, which takes none above the highest.", "The zone's boundary is listed only where a wave doubles the cell. The softest mode there has 100% of its kinetic energy on O, and moves the atoms mostly across the wavevector. O moves furthest.", "The remaining notes are on the crystal's structure and ground state.", "The crystal's relaxation began in space group I4/m with 10 atoms in the primitive cell, and ended within 0.03 Å of the higher symmetry of space group Fm-3m."]}, "run_times": {"this_property": ["r²SCAN single point, 13 runs: from 9 s (10 atoms, 128 k-points) to 42 s (20 atoms, 64 k-points) on 4 vCPUs (AMD EPYC), summing to 6.5 min.", "r²SCAN single point, 12 runs (40 atoms, 32 k-points): 11 to 20 s each on 16 vCPUs (AMD EPYC), summing to 3.5 min.", "r²SCAN DFPT permittivity and Born charges with their ground state (10 atoms, 4×4×4 k-mesh, further k-points of its own for the field's response): 14 s on 4 vCPUs (AMD EPYC).", "phonopy, phonon spectrum and thermal properties from given force constants (10 atoms): 2 s on 4 vCPUs (AMD EPYC).", "phonopy, phonon density of states from given force constants (10 atoms): 3 s on 4 vCPUs (AMD EPYC).", "phonopy, phonon dispersion from given force constants (10 atoms): 2 s on 4 vCPUs (AMD EPYC).", "Together these used 84 vCPU-minutes."]}}